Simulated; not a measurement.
{"formula": "Li2AgBr3", "space_group": "Imm2", "property": "electric field gradients and quadrupole couplings", "method": {"name": "r²SCAN+rVV10", "program": "dft", "known_error": "In our tests on 74 crystals, 83 quadrupole couplings of various elements lay typically 10% from the measured ones, and within 25% four times in five, though small ones can be far off."}, "notes": ["The gradients are for atoms at rest. Vzz is the tensor's principal value of largest size. A coupling is the size of eQVzz/h, for the isotope's tabulated quadrupole moment Q (Stone, IAEA, INDC(NDS)-0833, 2021). A site's number counts its element's sites in the structure's order.", "The remaining notes are on the crystal's structure and ground state.", "r²SCAN+rVV10 puts Cu's and Ag's filled d levels too high, so such a compound's gap is typically 1 to 2 eV too narrow, and can close."], "structure": {"cell": {"a": 4.166, "b": 12.564, "c": 5.942}, "sites": [["Li", "4d", 0, 0.3314, 0], ["Ag", "2a", 0, 0, 0.0125], ["Br", "2b", 0, 0.5, 0.2227], ["Br", "4d", 0, 0.1765, 0.2655]], "relaxed_in": "r²SCAN+rVV10", "starting_structure": "a calculated one from the Alexandria database"}, "values": {"sites": {"Li": {"Vzz_1e21_V_per_m2": 0.007, "asymmetry": 0.65, "isotope": "7Li", "quadrupole_coupling_size_MHz": 0.0067, "highest_NQR_line_MHz": 0.0036}, "Ag": {"Vzz_1e21_V_per_m2": 1.77, "asymmetry": 0.32}, "Br1": {"Vzz_1e21_V_per_m2": -6.57, "asymmetry": 0.03, "Vzz_axis": "along b", "isotope": "79Br", "quadrupole_coupling_size_MHz": 49.0, "highest_NQR_line_MHz": 24.5}, "Br2": {"Vzz_1e21_V_per_m2": 7.78, "asymmetry": 0.13, "Vzz_axis": "towards a neighbouring Ag", "isotope": "79Br", "quadrupole_coupling_size_MHz": 58.1, "highest_NQR_line_MHz": 29.1}}}, "ground_state": {"method": "r²SCAN+rVV10", "program": "dft", "energy_above_hull_meV_per_atom": 35, "magnetic_order": "none"}, "notes_on_the_results": {"notes": ["By Löwdin's projections, Br1's p orbital along the axis of Vzz holds 1.92 electrons, and the two across it 1.87 each on average; Br2's p orbital along the axis of Vzz holds 1.87 electrons, and the two across it 1.92 each on average. These counts move charge from anions to cations, so they compare only between sites with like neighbours, and to about 0.03 electron. In our tests an imbalance of under 0.2 electron followed the gradient poorly."]}, "run_times": {"this_property": ["r²SCAN+rVV10 single point with electric field gradients (6 atoms, 243 k-points): 23 s on 4 vCPUs (Intel Xeon).", "r²SCAN+rVV10 single point (6 atoms, 243 k-points): 29 s on 4 vCPUs (Intel Xeon).", "Together these used 3.5 vCPU-minutes."]}}